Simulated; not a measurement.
{"step": "NH2* + O* → NH* + OH*", "face": "W(110)", "about": "Part of a network of reactions for the thermal atomic layer deposition of W on itself. The slab was cut from the crystal at rev-vdW-DF2's lattice (a = 3.172 Å), and is 6.7 Å thick, with its lowest 50% of atoms held. In rev-vdW-DF2's tests of this slab with Cl, CO and an adatom, a finer k-mesh than the energies' moved an energy of adsorption by up to 0.04 eV (2.1%), a wider cell (where the site was the same) by 0.010 eV (0.5%), and more held layers by 0.02 eV (0.8%), where the percentages are of those energies' mean size.", "method": "Plane-wave PAW DFT in our DFT code. rev-vdW-DF2 made the structures and vibrations, from starts that learned potentials proposed, and r²SCAN+rVV10, optB88-vdW and RPBE are single points on those structures. optB88-vdW is close kin to rev-vdW-DF2, so their agreement shows little, and RPBE has no dispersion, so it binds large fragments too weakly. A star marks what is adsorbed. Each fragment is alone in its cell on a clean face, where a film that grows is crowded and rough. Energies are electronic, with no zero-point energy unless they say so. The slab is W64, with its lowest 32 atoms held, in a cell of 1.14 nm² by 22.5 Å, with a dipole correction. Its k-mesh is 3×3 for structures and 3×3 for energies, which are extrapolated from a Gaussian smearing of 0.2 eV. Each energy had a search for lower electronic states. rev-vdW-DF2's also tested for a magnet, and the other methods have spin only where it found one. Wavenumbers are with the slab held still, so by the reduced mass the stretch of a bond to one of its atoms is too low, by up to about half where that atom is much the lighter. Reactants and products are each at their lowest found, and apart, from runs that aren't among those timed here. Atoms count as bonded within 1.22 times the sum of their covalent radii plus 0.1 Å, and hollows of different stacking aren't told apart.", "search": "The learned potential PET-MAD began 18 scans and 40 guesses with the bonds half made, and refined the lowest, which it also tried at 24 other places. Another learned potential climbed from 32 copies of the lowest tops. DFT tried 3 of the lowest paths, and a lower one may exist. Moves between sites and conformers are taken to be faster than the step. One calculator jumped between all these structures, which is the likely cause of any warning on its trajectory's energy.", "known_errors": ["Against 15 barriers of small molecules on Ru, Rh, Ir and NiAl, derived from measurements (three are those of functionals that match molecular beams, one of them RPBE), the mean absolute error was 0.41 eV (46% of the mean size) in rev-vdW-DF2, 0.50 (55%) in r²SCAN+rVV10, 0.35 (39%) in optB88-vdW and 0.16 (18%) in RPBE. On average rev-vdW-DF2 put the 7 from the gas 0.56 eV (77%) too low, the 5 splittings on the surface 0.29 eV (31%) too low and the 3 recombinations 0.28 eV (22%) too high. In rev-vdW-DF2, 29 differences between them of over 0.2 eV (0.87 on average) were 58% off, and 86% had the right sign. So rev-vdW-DF2 missed our pass mark (0.2 eV and 25%, with differences under 50% off and 85% right in sign). RPBE met it. Trends between faces are barely tested. No measured case had a halogen, a precursor or a large ligand, or was on Mo or a silicide.", "A random 162 steps were searched again on PET-MAD alone, about three times as hard and from another seed. In rev-vdW-DF2 its top was over 0.1 eV lower (about 14% of a typical barrier) in 24, and that much higher in 11. Only 10 of the lower ones were converged saddles that lead to the products, and those were at most 0.5 eV lower.", "As a test of the program alone, VASP made r²SCAN+rVV10 single points on the same structures for 1099 steps of smaller fragments without spin. Its barriers differed from our DFT code's by a mean 0.004 eV (0.6% of their mean size), and by at most 0.03."], "outcome": "The top is a saddle that was converged on DFT's forces, with a negative curvature along its mode. DFT relaxations from its two sides gave the structures before and after it. Those could stop at 0.05 eV/Å, so either may be a shelf and no true minimum.", "top_above_the_reactants_eV": {"rev-vdW-DF2": 1.12, "r²SCAN+rVV10": 1.11, "optB88-vdW": 1.19, "RPBE": 1.23, "range": "0.12 eV, 10% of their mean size (0.08 eV without RPBE)"}, "reaction_energy_eV": {"rev-vdW-DF2": 0.31, "r²SCAN+rVV10": 0.24, "optB88-vdW": 0.34, "RPBE": 0.4, "range": "0.16 eV, 50% of their mean size (0.10 eV without RPBE)", "signs": "agree"}, "rates": {"about": "By transition-state theory, at kT/h over the highest in free energy of the top and the two sides, with no tunnelling, diffusion or count of equivalent paths. Where two fragments meet, a constant is per site, and is to be multiplied by both coverages. The adsorbate's atoms vibrate harmonically on a rigid slab, with imaginary modes and those under 50 cm⁻¹ raised to that, which understates the entropy of what is loosely bound.", "°C": [200, 300, 400], "forward": {"rev-vdW-DF2_zero_point_change_to_the_top_eV": -0.17, "rev-vdW-DF2_prefactor_over_the_top_at_300_°C_per_s": "6.4e+12", "log10_rate_constant_per_s": {"rev-vdW-DF2": [2.6, 4.4, 5.7], "r²SCAN+rVV10": [2.7, 4.5, 5.8], "optB88-vdW": [1.9, 3.8, 5.2], "RPBE": [1.5, 3.5, 4.9], "range": [1.2, 1.0, 0.9], "range_without_RPBE": [0.8, 0.7, 0.6]}}, "backward": {"rev-vdW-DF2_zero_point_change_to_the_top_eV": -0.12, "rev-vdW-DF2_prefactor_over_the_top_at_300_°C_per_s": "5.1e+12", "log10_rate_constant_per_s": {"rev-vdW-DF2": [5.3, 6.6, 7.6], "r²SCAN+rVV10": [4.7, 6.1, 7.1], "optB88-vdW": [5.0, 6.3, 7.3], "RPBE": [5.2, 6.5, 7.4], "range": [0.6, 0.5, 0.5], "range_without_RPBE": [0.6, 0.5, 0.5]}}}, "in_rev-vdW-DF2": {"apart": {"NH2*": "N to 2 W", "O*": "O to 3 W", "NH*": "N to 3 W", "OH*": "O to 3 W"}, "along_the_path": {"before": {"eV_against_the_top_on_the_structures_mesh": -1.04, "parting_N1–H2_Å": 1.03, "forming_H2–O4_Å": 2.12, "bonded": "N to 2 W; O to 3 W"}, "top": {"eV_against_the_top_on_the_structures_mesh": 0.0, "parting_N1–H2_Å": 1.4, "forming_H2–O4_Å": 1.2, "bonded": "N to 3 W; H to 1 W; O to 3 W"}, "after": {"eV_against_the_top_on_the_structures_mesh": -0.63, "parting_N1–H2_Å": 2.96, "forming_H2–O4_Å": 0.98, "bonded": "N to 3 W; O to 2 W"}}, "at_the_top": {"bonds_to_the_slab_Å": {"N1–W(s)": [2.11, 2.12, 2.45], "H2–W(s)": [2.11], "O4–W(s)": [2.1, 2.13, 2.27]}, "own_bonds_Å": {"N1–H3": 1.03, "H2–O4": 1.2}, "bader_charge_e": -1.62, "bader_charges_e": {"N1": -1.37, "H2": 0.53, "H3": 0.39, "O4": -1.17}, "work_function_eV": {"clean": 5.02, "with_it": 4.72}, "d_band_centre_of_the_bonded_atoms_when_clean_eV": 0.0, "largest_move_of_a_slab_atom_Å": 0.14, "wavenumbers_cm-1": "1403i 213 316 365 441 507 553 678 741 1045 1486 3368", "structure_Å": "N1 0.00 0.00 1.47; H2 1.37 -0.01 1.76; H3 -0.49 -0.13 2.36; O4 2.50 -0.07 1.36; W(s) -1.71 -1.04 0.05; W(s) 1.03 -1.17 0.02; W(s) 0.00 1.58 0.07; W(s) 3.81 -1.10 0.03; W(s) 2.83 1.54 0.05"}}, "run_times": ["a search for a fragment's poses with the learned potential PET-MAD (67 atoms): 42 s on 16 vCPUs (Intel Xeon).", "a search for a step's saddles with the learned potential PET-MAD (68 atoms): 231 s on 16 vCPUs (AMD EPYC).", "rev-vdW-DF2 search for a saddle and its ends in our DFT code, with the learned potential PET-MAD choosing the steps (68 atoms): 1,046 s on 16 vCPUs (AMD EPYC).", "rev-vdW-DF2 relaxation of a slab in our DFT code (64 atoms): 78 s on 16 vCPUs (Intel Xeon).", "rev-vdW-DF2 single point on a slab in our DFT code, with a search for lower electronic states, 3 runs (64 to 68 atoms): 35 to 374 s each on 16 vCPUs (AMD EPYC, Intel Xeon).", "r²SCAN+rVV10 single point on a slab in our DFT code, with a search for lower electronic states, 2 runs (64 to 68 atoms): 133 to 196 s each on 16 vCPUs (AMD EPYC, Intel Xeon).", "optB88-vdW single point on a slab in our DFT code, with a search for lower electronic states, 2 runs (64 to 68 atoms): 44 to 75 s each on 16 vCPUs (AMD EPYC).", "RPBE single point on a slab in our DFT code, with a search for lower electronic states, 2 runs (64 to 68 atoms): 36 to 59 s each on 16 vCPUs (AMD EPYC).", "searches for saddles and their ends with a learned potential, and not DFT (68 atoms): 15 s on one shared H100.", "rev-vdW-DF2 force constants of an adsorbate by finite differences in our DFT code (68 atoms): 514 s on 16 vCPUs (AMD EPYC)."]}